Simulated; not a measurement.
{"formula": "MgNH", "space_group": "P6/m", "property": "point defect", "of": {"defect": "interstitial Mg"}, "method": {"name": "r²SCAN supercell at one k-point, searched from several starting structures in PBEsol, corrected for its size, and set against HSE06's band edges", "program": "VASP 6.6.1, with our DFT code for the band edges and the permittivity, and pydefect 0.10.1 for the correction"}, "notes": ["Charges from +2 to −2 were calculated, in a supercell of 108 atoms whose images lie 11.0 Å apart. There, at one mean-value k-point, away from Γ, VASP relaxed seven defect structures with PBEsol, and then, with r²SCAN, the best at each charge that the defect held. A relaxation stops, often at its first step in the second functional, once it is predicted to gain under 4 meV more in the first or 8 meV in the second, and that gain is counted. One that runs out of steps may have up to 50 meV left. The size correction (after Kumagai and Oba) uses a static permittivity of 5.3 to 7.4 by axis.", "Only its likeliest places were calculated, so a lower one may have been missed. Only the nearest neighbours are listed, so longer bonds may be left out. HSE06 often makes so wide a gap too narrow, by a few tenths of an eV or, in the widest, by over 2 eV, so levels may lie further from one edge or both than is given, and one just inside the true gap may be missed. The edges' error also passes into the formation energies of charged states, and of those with a shallow or localised carrier.", "The remaining notes are on the crystal's structure and ground state.", "A real form can lie above another if it is made at high pressure or temperature. DFT can also misrank two forms, as r²SCAN puts rutile above anatase, and hcp Co above bcc.", "The gap in r²SCAN is typically 20 to 30% too narrow, by our tests."], "caution": "Some of these results are doubtful; see the notes after them.", "structure": {"cell": {"a": 11.551, "c": 3.683}, "sites": [["Mg", "6j", 0.0709, 0.4269, 0], ["Mg", "6k", 0.1342, 0.7181, 0.5], ["N", "6j", 0.1376, 0.632, 0], ["N", "6k", 0.0756, 0.3459, 0.5], ["H", "6j", 0.2377, 0.6649, 0], ["H", "6k", 0.0571, 0.2493, 0.5]], "relaxed_in": "r²SCAN", "starting_structure": "a measured one from the Crystallography Open Database"}, "values": {"host_band_gap_eV": 3.51, "stable_charges": [2, 1, 0], "transition_levels": [{"charges": "+2/+1", "above_valence_band_eV": 2.03, "below_conduction_band_eV": 1.48}, {"charges": "+1/0", "above_valence_band_eV": 2.44, "below_conduction_band_eV": 1.07}], "formation_energy_with_fermi_level_at_valence_band_top_eV": {"+2": -2.27, "+1": -0.24, "0": 2.2, "-1": 5.95}, "formation_energy_with_fermi_level_in_mid_gap_eV": 1.24, "growth_for_these_energies": {"chemical_potentials_from_elements_at_0_K_eV": {"Mg": -0.85}, "in_equilibrium_with": ["N₂ gas at 1000 K and 1 bar", "solid Mg₃N₂ from the Materials Project"]}, "unpaired_electrons": {"+2": 0, "+1": 1, "0": 0}, "capture_of_a_carrier": {"charge_before": 1, "captures": "hole", "zero_phonon_line_eV": 2.03, "relaxation_energy_eV": 1.6, "mean_phonon_energy_meV": 41, "huang_rhys_factor": 39.2, "classical_barrier_to_nonradiative_capture_eV": 0.03, "emission_peak_if_radiative_eV": null, "emission_width_at_300_K_eV": null}}, "ground_state": {"method": "r²SCAN", "program": "our DFT code", "energy_above_hull_meV_per_atom": 6, "magnetic_order": "none"}, "notes_on_the_results": {"notes": ["Aligned by the mean electrostatic potential, HSE06's valence-band top lies 0.62 eV below r²SCAN's, and its conduction-band bottom 0.13 eV above r²SCAN's, whose gap is 2.76 eV with the supercell's settings. Unless it is said below, a deep level stays put while those edges move, so its depth changes by that edge's shift.", "No negative state was found to be stable in the gap (though the crossing (0/−1) lies only 0.24 eV inside the conduction band).", "At a charge of +2, it has 5 N at 2.25 to 2.42 Å, 4 H at 2.52 to 2.59 Å and 2 Mg at 2.55 Å. At a charge of +1, with one unpaired electron and 42% of the atoms' spin on one Mg, it has 2 N at 2.20 Å and 2 H at 2.32 Å. At a charge of 0, it has 12 H at 3.19 to 3.22 Å.", "By these energies the crystal can't form from H₂ and N₂ at 1000 K and 1 bar (−0.71 eV for H and −1.03 eV for N), so the growth that needs the least of those gases is taken, whether or not it is the best. From its element at 0 K, whatever else that would form, it costs 0.85 eV less.", "At a charge of +1 the defect can capture a hole from the valence-band top, which frees 2.03 eV. The atoms then move, by 7.5 amu^½ Å in mass-weighted distance, and give 1.60 eV to phonons, so the emission peaks at 0.43 eV. Of that relaxation, 0.36 eV is the correction for the cell's size, mostly for the ions' polarisation beyond it. The motion and its forces are only those within the cell. By the forces that set off that motion, the phonons' mean energy is 41 meV, and so the Huang–Rhys factor is 39. That makes the band 0.60 eV wide at half its height in the cold, and 0.74 eV at 300 K. The two states' parabolas cross 0.03 eV up, which is the classical barrier to capture without light. Any error in HSE06's gap passes into these energies. Stiff modes rule the phonons' mean energy, so the Huang–Rhys factor is a lower bound. By these energies so much of what the capture frees goes to phonons that it would hardly give light, so its peak and width are only for information. The hole is taken from its band's edge, though by this method it first traps itself in this crystal, by 0.41 eV, which would lower the zero-phonon line by as much. In our tests in GaN, this method's emission peaks were 0.15 to 0.9 eV too low.", "With the Fermi level less than 1.13 eV above the valence-band top its energy is below zero, so it would form until it had pushed the Fermi level back.", "The remaining notes are on the crystal's structure and ground state.", "The crystal lies 6 meV per atom above another structure of this formula, one from our own calculations in space group Pnma."], "on_the_method": {"known_error": "This sort of defect wasn't checked systematically, but donors' levels deeper than 0.1 eV were 0.4 eV from measured ones on average, and anion vacancies' 0.6 eV; formation energies were 0.5 eV off for Schottky and Frenkel pairs, nearly all in halides, and a like calculation of neutral oxygen vacancies was 0.8 eV off."}}, "run_times": {"this_property": ["Our DFT code, r²SCAN single point (36 atoms, 24 k-points): 11 s on 4 vCPUs (Intel Xeon).", "Our DFT code, HSE06 single point with band energies (36 atoms, 24 k-points, bands at 4 k-points): 2.4 min on 16 vCPUs (Intel Xeon).", "Our DFT code, r²SCAN single point with band energies (36 atoms, 72 k-points, bands at 4 k-points): 7 s on 16 vCPUs (AMD EPYC).", "Our DFT code, r²SCAN DFPT Γ-point phonons, permittivity and Born charges with their ground state (36 atoms, 72 k-points, further k-points of its own for the field's response): 1.7 min on 16 vCPUs (AMD EPYC).", "pydefect, finite-size charge corrections, 13 runs: 2 to 4 s each on 4 vCPUs (AMD EPYC), summing to 33 s.", "Its runs, timed or not, include those on the perfect crystal, and any on an element, but not those behind its hull of competing phases."]}}